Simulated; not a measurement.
{"formula": "In2Ti2O7", "space_group": "C2/m", "property": "point defect", "of": {"defect": "interstitial O"}, "method": {"name": "r²SCAN supercell at one k-point, searched from several starting structures in PBEsol, corrected for its size, and set against HSE06's band edges", "program": "VASP 6.6.1, with our DFT code for the band edges and the permittivity, and pydefect 0.10.1 for the correction"}, "notes": ["Charges from +2 to −2 were calculated, in a supercell of 66 atoms whose images lie 10.4 Å apart. There, at one mean-value k-point, away from Γ, VASP relaxed 16 defect structures with PBEsol, and then, with r²SCAN, the best at each charge that the defect held. A relaxation stops, often at its first step in the second functional, once it is predicted to gain under 4 meV more in the first or 8 meV in the second, and that gain is counted. One that runs out of steps may have up to 50 meV left. The size correction (after Kumagai and Oba) uses a static permittivity of 10.6 to 18.1 by axis.", "Each charge's spin was chosen at a k-point that splits degenerate levels, and in PBEsol unless another came close there, so a higher one may be the true one. Only its likeliest places were calculated, so a lower one may have been missed. Only the nearest neighbours are listed, so longer bonds may be left out. In such a compound of Ti, HSE06's gap may be too wide as well as too narrow, and the levels' depths err with it. The edges' error also passes into the formation energies of charged states, and of those with a shallow or localised carrier.", "The remaining notes are on the crystal's structure and ground state.", "In a wide-gap oxide of Ti, V, Nb, Ta, Mo or W, the gap in r²SCAN is typically 0 to 15% below the measured edge of absorption, by our tests."], "structure": {"cell": {"a": 6.493, "b": 9.064, "c": 5.208, "beta": 100.72}, "sites": [["In", "4g", 0, 0.3117, 0], ["Ti", "4i", 0.2501, 0, 0.3994], ["O", "2c", 0, 0, 0.5], ["O", "4i", 0.429, 0, 0.7271], ["O", "8j", 0.2322, 0.1699, 0.2062]], "relaxed_in": "r²SCAN", "starting_structure": "a calculated one, made by putting other elements into a structure from the Materials Project or the Crystallography Open Database and relaxing it with the learned potential PET-OMat"}, "values": {"host_band_gap_eV": 4.86, "stable_charges": [2, 1, 0, -2], "further_charges_may_be_stable": true, "transition_levels": [{"charges": "+2/+1", "above_valence_band_eV": 0.84, "below_conduction_band_eV": 4.02}, {"charges": "+1/0", "above_valence_band_eV": 1.16, "below_conduction_band_eV": 3.7}, {"charges": "0/-2", "above_valence_band_eV": 2.68, "below_conduction_band_eV": 2.19}], "formation_energy_with_fermi_level_at_valence_band_top_eV": {"+2": 0.21, "+1": 1.05, "0": 2.21, "-1": 4.92, "-2": 7.57}, "formation_energy_with_fermi_level_in_mid_gap_eV": 2.21, "growth_for_these_energies": {"favours_the_defect": "most", "chemical_potentials_from_elements_at_0_K_eV": {"O": -1.1}, "in_equilibrium_with": ["the phases into which the crystal would decompose, in its place", "O₂ gas at 1000 K and 1 bar"]}, "opposite_growth": {"chemical_potentials_from_elements_at_0_K_eV": {"O": -3.08}, "in_equilibrium_with": ["the phases into which the crystal would decompose, in its place", "elemental In", "solid In₂O₃ from the Materials Project"], "adds_to_formation_energy_eV": 1.98}, "unpaired_electrons": {"+2": 0, "+1": 1, "0": 0, "-2": 0}, "capture_of_a_carrier": {"charge_before": -2, "captures": "hole", "zero_phonon_line_eV": 2.64, "relaxation_energy_eV": 1.39, "mean_phonon_energy_meV": 34, "huang_rhys_factor": 40.5, "classical_barrier_to_nonradiative_capture_eV": 0.28, "emission_peak_if_radiative_eV": 1.25, "emission_width_at_300_K_eV": 0.67}}, "ground_state": {"method": "r²SCAN", "program": "our DFT code", "energy_above_hull_meV_per_atom": 33, "magnetic_order": "none"}, "notes_on_the_results": {"notes": ["Aligned by the mean electrostatic potential, HSE06's valence-band top lies 0.67 eV below r²SCAN's, and its conduction-band bottom 0.39 eV above r²SCAN's, whose gap is 3.80 eV with the supercell's settings. Unless it is said below, a deep level stays put while those edges move, so its depth changes by that edge's shift.", "The level (0/−2) takes more than one electron at once, but there the charge −1 lies 0.03 eV higher, so near that a negative U isn't shown.", "At a charge of −2, it has 2 Ti at 1.89 to 2.22 Å and 1 In at 2.26 Å. At a charge of 0, it has 1 O at 1.55 Å. At a charge of +1, with one unpaired electron and 83% of the atoms' spin on two O, it has 1 O at 1.38 Å. At a charge of +2, it has 2 O at 1.45 to 1.50 Å.", "These energies put the crystal 33 meV per atom above its competing phases of other formulas, so it is taken as level with them, which narrows the chemical potentials' range or fixes them. From its element at 0 K, whatever else that would form, it costs 1.10 eV less.", "At a charge of −2 the defect can capture a hole from the valence-band top, which frees 2.64 eV. The atoms then move, by 5.6 amu^½ Å in mass-weighted distance, and give 1.39 eV to phonons, so the emission peaks at 1.25 eV. Of that relaxation, 0.29 eV is the correction for the cell's size, mostly for the ions' polarisation beyond it. The motion and its forces are only those within the cell. By the forces that set off that motion, the phonons' mean energy is 34 meV, and so the Huang–Rhys factor is 40. That makes the band 0.51 eV wide at half its height in the cold, and 0.67 eV at 300 K. The two states' parabolas cross 0.28 eV up, which is the classical barrier to capture without light. Any error in HSE06's gap passes into these energies. This capture is at the level (−1/−2), 2.64 eV above the valence-band top and 2.22 eV below the conduction-band bottom. That isn't among the levels above, since the state at a charge of −1 misses being stable by 0.03 eV where it comes nearest. In that state, with one unpaired electron and 87% of the atoms' spin on two O, it has 1 Ti at 1.91 Å, 1 O at 2.11 Å and 1 In at 2.20 Å, and one O atom has moved 0.8 Å away from it. Stiff modes rule the phonons' mean energy, so the Huang–Rhys factor is a lower bound. The hole is taken from its band's edge, though by this method it first traps itself in this crystal, by 0.47 eV, which would lower the zero-phonon line by as much. In our tests in GaN, this method's emission peaks were 0.15 to 0.9 eV too low.", "O₂ is taken as no richer than at 1000 K and 1 bar, and all else is at 0 K. With the Fermi level less than 1.08 eV below the conduction-band bottom its energy is below zero, so it would form until it had pushed the Fermi level back."], "on_the_method": {"known_error": "This sort of defect wasn't checked systematically, but donors' levels deeper than 0.1 eV were 0.4 eV from measured ones on average, and anion vacancies' 0.6 eV; formation energies were 0.5 eV off for Schottky and Frenkel pairs, nearly all in halides, and a like calculation of neutral oxygen vacancies was 0.8 eV off."}}, "run_times": {"this_property": ["Our DFT code, r²SCAN single point (11 atoms, 64 k-points): 7 s on 4 vCPUs (AMD EPYC).", "Our DFT code, HSE06 single point with band energies (11 atoms, 36 k-points, bands at 5 k-points): 35 s on 16 vCPUs (AMD EPYC).", "Our DFT code, r²SCAN single point with band energies (11 atoms, 144 k-points, bands at 4 k-points): 9 s on 4 vCPUs (AMD EPYC).", "Our DFT code, r²SCAN DFPT Γ-point phonons, permittivity and Born charges with their ground state (11 atoms, 64 k-points, further k-points of its own for the field's response): 20 s on 16 vCPUs (AMD EPYC).", "pydefect, finite-size charge corrections, 17 runs: 2 to 3 s each on 4 vCPUs (AMD EPYC), summing to 38 s.", "Its runs, timed or not, include those on the perfect crystal, and any on an element, but not those behind its hull of competing phases."]}}